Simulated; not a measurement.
{"formula": "Mg5Pd4Au", "space_group": "P4/mmm", "property": "electric field gradients and quadrupole couplings", "method": {"name": "r²SCAN", "program": "our DFT code", "known_error": "These runs use's own PAW data, which differ from the ground state's."}, "notes": ["The gradients are for atoms at rest. Vzz is the tensor's principal value of largest size. A coupling is the size of eQVzz/h, for the isotope's tabulated quadrupole moment Q (Stone, IAEA, INDC(NDS)-0833, 2021). A site's number counts its element's sites in the structure's order.", "Spin–orbit coupling is left out, which can move the gradients at and beside Au. In our tests it moved some heavy elements' by next to nothing, and Bi's in Bi₂Se₃ by over half."], "caution": "Some of these results are doubtful; see the notes after them.", "structure": {"cell": {"a": 3.128, "c": 16.425}, "sites": [["Mg", "1a", 0, 0, 0], ["Mg", "2g", 0, 0, 0.1959], ["Mg", "2g", 0, 0, 0.3924], ["Pd", "2h", 0.5, 0.5, 0.0973], ["Pd", "2h", 0.5, 0.5, 0.2933], ["Au", "1d", 0.5, 0.5, 0.5]], "relaxed_in": "r²SCAN", "starting_structure": "a calculated one from the Alexandria database"}, "values": {"sites": {"Mg1": {"Vzz_1e21_V_per_m2": -0.11, "asymmetry": 0.0, "isotope": "25Mg", "quadrupole_coupling_size_MHz": 0.506, "highest_NQR_line_MHz": 0.152}, "Mg2": {"Vzz_1e21_V_per_m2": -0.22, "asymmetry": 0.0, "isotope": "25Mg", "quadrupole_coupling_size_MHz": 1.05, "highest_NQR_line_MHz": 0.316}, "Mg3": {"Vzz_1e21_V_per_m2": -0.1, "asymmetry": 0.0, "isotope": "25Mg", "quadrupole_coupling_size_MHz": 0.504, "highest_NQR_line_MHz": 0.151}, "Pd1": {"Vzz_1e21_V_per_m2": 0.87, "asymmetry": 0.0, "isotope": "105Pd", "quadrupole_coupling_size_MHz": 13.9, "highest_NQR_line_MHz": 4.17}, "Pd2": {"Vzz_1e21_V_per_m2": 2.14, "asymmetry": 0.0, "isotope": "105Pd", "quadrupole_coupling_size_MHz": 34.2, "highest_NQR_line_MHz": 10.3}, "Au": {"Vzz_1e21_V_per_m2": 2.25, "asymmetry": 0.0, "Vzz_axis": "along c", "isotope": "197Au", "quadrupole_coupling_size_MHz": 29.7, "highest_NQR_line_MHz": 14.8}}}, "ground_state": {"method": "r²SCAN", "program": "our DFT code", "energy_above_hull_meV_per_atom": 2, "magnetic_order": "none"}, "notes_on_the_results": {"notes": ["By Löwdin's projections in our DFT code, Au's d orbitals hold 9.83 electrons, and dxy + dx²−y² − (dxz + dyz)/2 − dz² is 0.00, with z along the axis of Vzz. These counts move charge from anions to cations, so they compare only between sites with like neighbours, and to about 0.03 electron. A positive imbalance makes Vzz more positive, but uneven p orbitals, which aren't counted, often outweigh it.", "The gradient at Pd1 and Pd2 is what is left of large parts that cancel. In our repeats of gradients over 0.3 × 10²¹ V/m² that passed our other checks, our DFT code's and VASP's sizes differed by over a quarter at 3 of 36 sites of Pd.", "The gradient at Au is less sure than the known error says. Those of linear gold(I) were 11 to 38% too small, and those of square-planar gold(III) up to 1.9 mm/s off, most of all where the measured one is near zero.", "At Mg1, Mg2, Mg3, Pd1 and Pd2, a coarser mesh of k-points may change the gradient by up to a quarter, or by 0.04 × 10²¹ V/m² where it is small."]}, "run_times": {"this_property": ["Our DFT code, r²SCAN single point with electric field gradients (10 atoms, 2,646 k-points): 70 s on 4 vCPUs (Intel Xeon).", "Our DFT code, r²SCAN single point with electric field gradients on a coarser k-mesh as a check (10 atoms, 1,200 k-points): 61 s on 4 vCPUs (Intel Xeon).", "Our DFT code, r²SCAN single point (10 atoms, 512 k-points): 14 s on 4 vCPUs (AMD EPYC).", "Together these used 9.7 vCPU-minutes."]}}